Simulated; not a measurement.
{"formula": "Mg4MnRh5", "space_group": "P4/mmm", "property": "orbital make-up of the electronic states", "method": {"name": "r²SCAN, with Löwdin's projections of the states", "program": "our DFT code", "known_error": "In our tests on 61 crystals, our DFT code and VASP agreed within 0.05 eV on a centre and 1 point on a share nine times in ten, but another choice of orbitals often changes a share by 10 to 60% of itself, and typically moves a centre by 0.1 eV, or by 0.3 for an early metal's d and 0.7 for a metal's p."}, "notes": ["Our DFT code projects the states on free atoms' orbitals, made orthogonal by Löwdin's method, and our own script averages over energy, so counts and shares are approximate.", "A shell's centre is the mean energy of the middle 80% of its filled states, over all its element's atoms, and its marks are the means around their 10% and 90% points. Its count includes its share of the bonds, so a formally empty shell has one too.", "Energies are from the Fermi level, and states are counted down to −12 eV. A shell may have gaps between its marks, so its centre is a mean and needn't be a level. Weight in a distant band can pull a mark far out, and the centre too.", "Densities of states are of both spins, and are converged to about 5%, except beside narrow peaks and in dips. Those at the Fermi level are averaged over about 0.1 eV, so beside a steep edge they take in its tail.", "The rest of the states lies in shells that aren't named, such as most elements' outer s, or in no orbital, as between the atoms. Most metals' empty p shells aren't projected on, so their neighbours' counts and shares take in part of that weight.", "The remaining notes are on the crystal's structure and ground state.", "r²SCAN can give a metal moments that are too large, or that the real one lacks, and can choose the wrong order."], "caution": "The crystal's structure or ground state is in some doubt; see the notes after the results.", "values": {"filled_shells": {"Mn 3d": {"electrons_per_atom": 5.5, "centre_eV": -2.71, "lower_mark_eV": -4.4, "upper_mark_eV": -0.8}, "Rh 4d": {"electrons_per_atom": 8.8, "centre_eV": -1.93, "lower_mark_eV": -3.7, "upper_mark_eV": -0.6}}, "states_at_the_fermi_level_per_eV_per_atom": 0.49, "mean_states_per_eV_per_atom_in_ranges_from_the_fermi_level": {"−1.5 to 0 eV": 1.41, "−0.3 to 0 eV": 0.67, "0 to 0.3 eV": 0.44, "0 to 1.5 eV": 0.29}, "shares_at_the_fermi_level_percent": {"Rh 4d": 63, "Mn 3d": 8, "the rest": 29}, "states_at_the_fermi_level_per_eV_per_atom_of_its_element": {"Mn 3d": 0.37, "Rh 4d": 0.62}}, "structure": {"cell": {"a": 3.073, "c": 15.414}, "sites": [["Mg", "2g", 0, 0, 0.1988], ["Mg", "2g", 0, 0, 0.3994], ["Mn", "1a", 0, 0, 0], ["Rh", "1d", 0.5, 0.5, 0.5], ["Rh", "2h", 0.5, 0.5, 0.0948], ["Rh", "2h", 0.5, 0.5, 0.2986]], "relaxed_in": "r²SCAN", "starting_structure": "a calculated one from the Alexandria database"}, "ground_state": {"method": "r²SCAN", "program": "our DFT code", "energy_above_hull_meV_per_atom": 6, "magnetic_order": "antiferromagnetic"}, "notes_on_the_results": {"notes": ["Within 1.5 eV of the Fermi level the density of states, per eV and atom and averaged over about 0.1 eV, is highest (1.95) at −0.95 eV. It stays above half of that from −1.98 to −0.28 eV, which reaches beyond those 1.5 eV. Within 1.5 eV of the Fermi level it is lowest (0.16) at +1.15 eV.", "The remaining notes are on the crystal's structure and ground state.", "In its magnetic order, a distortion shifts atoms by up to 0.02 Å, which is averaged out in the structure that is given."]}, "run_times": {"this_property": ["Our DFT code, r²SCAN single point with density of states (40 atoms, 96 k-points, 600-point k-mesh for the density of states, spin-polarised): 4.3 min on 16 vCPUs (AMD EPYC)."]}}